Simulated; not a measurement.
{"formula": "Sr2YbNbO6", "space_group": "P2_1/c", "property": "relaxed structure and ground state", "method": {"name": "PBE", "program": "dft", "in_general": "The crystal is relaxed with density functional theory in a plane-wave PAW code, using PBE, a GGA functional, with spin. DFT starts from a learned potential's guess (PET-MAD or PET-OMat) where that lies near the starting structure, and from the starting structure too where the guess goes far. A few collinear magnetic orders are tried wherever a moment survives, and the relaxation keeps the starting symmetry unless such an order lowers it. All this is at 0 K, for perfectly ordered crystals, without zero-point energy, spin–orbit coupling, a Hubbard U or long-range dispersion forces.", "caveats": ["The ground state's runs didn't search the filling of the open d or f shell, so a state of lower energy, perhaps with a gap, may have been missed."]}, "notes": ["Yb's 4f electrons are in the valence. Functionals often place such levels poorly, and we haven't tested PBE on them."], "caution": "Some of these results are doubtful; see the notes after them.", "values": {"volume_Å3_per_atom": 14.16, "density_g_per_cm3": 6.3, "formation_energy_eV_per_atom": -2.943, "band_gap_eV": 0.0, "magnetic_order": "ferromagnetic", "net_spin_moment_μB_per_formula_unit": 1.0, "largest_atomic_spin_moment_μB": 0.83}, "structure": {"cell": {"a": 5.828, "b": 5.886, "c": 10.086, "beta": 125.07}, "sites": [["Sr", "4e", 0.2576, 0.0352, 0.7497], ["Yb", "2a", 0, 0, 0], ["Nb", "2d", 0.5, 0, 0.5], ["O", "4e", 0.1844, 0.0246, 0.2639], ["O", "4e", 0.2667, 0.701, 0.0395], ["O", "4e", 0.3473, 0.2263, 0.0452]], "relaxed_in": "PBE", "starting_structure": "a measured one from the Crystallography Open Database", "before_relaxation": {"space_group": "P2_1/c", "cell": {"a": 5.791, "b": 5.822, "c": 10.031, "beta": 125.13}, "sites": [["Sr", "4e", 0.2549, 0.0271, 0.7489], ["Yb", "2a", 0, 0, 0], ["Nb", "2d", 0.5, 0, 0.5], ["O", "4e", 0.192, 0.015, 0.262], ["O", "4e", 0.265, 0.699, 0.035], ["O", "4e", 0.338, 0.227, 0.037]]}}, "measured": ["Measured at 295 K: a = 5.791 Å, b = 5.822 Å, c = 10.031 Å and β = 125.13° (Yang et al., Acta Crystallographica B, 1999; COD 2003132). The relaxed volume is 2.4% larger. In the measured cell, the relaxed fractional coordinates put every atom within 0.08 Å of its measured place."], "notes_on_the_results": {"notes": ["Relaxed Sr₂YbNbO₆: space group P2_1/c, 20 atoms in the primitive cell, 14.16 Å³ per atom, 6.30 g/cm³", "Neighbours: Sr has 8 O at 2.52 to 2.94 Å [2 more O at 3.34 to 3.35 Å]. Yb has 6 O (4 at 2.23 and 2 at 2.24 Å) [YbO₆ octahedron]. Nb has 6 O at 2.01 Å [NbO₆ octahedron]. O1 has 1 Nb at 2.01 Å, 1 Yb at 2.23 Å and 2 Sr at 2.52 and 2.64 Å. O2 has 1 Nb at 2.01 Å, 1 Yb at 2.23 Å and 3 Sr (1 at 2.56, 1 at 2.80 and 1 at 2.92 Å). O3 has 1 Nb at 2.01 Å, 1 Yb at 2.24 Å and 3 Sr (1 at 2.55, 1 at 2.78 and 1 at 2.94 Å). The shortest Sr–Yb distance is 3.43 Å and Sr–Nb 3.43 Å.", "Formation energy: −2.943 eV per atom, from fcc Sr (space group Fm-3m), fcc Yb (space group Fm-3m), bcc Nb (space group Im-3m) and O₂ molecules.", "Magnetism: undecided, since the lowest states are too close to rank with confidence. One has opposed spins and no net moment, and the results here are for another, which is ferromagnetic, with a net moment of 1.00 μB per formula unit (μ₀M = 0.082 T). The moments within atomic spheres, whose radii are about 0.4 of each atom's shortest bond and so grow with it, are Yb 0.83 μB.", "This is the lowest state found from nine collinear starts. On the structure relaxed from parallel spins, rougher runs with fewer k-points give the states these energies in meV per Yb, by the share of Yb–Yb pairs that are opposed: parallel, 0; 1/3 at 5.84 Å, half at 5.86 Å and none at 5.89 Å, +2.0; 2/3 at 5.84 Å, half at 5.86 Å and all at 5.89 Å, +2.0; 2/3 at 5.84 Å, all at 5.86 Å and none at 5.89 Å, +2.3; all at 5.84 Å, none at 5.86 Å and none at 5.89 Å, +3.8. With the full k-points, and relaxed only where that promised a gain, the best other state lies 2.1 meV per Yb higher. The list leaves out further states, from +3.1 up.", "Band gap (PBE): none, or under 0.05 eV, as the valence and conduction bands touch or nearly do. The density of states at the Fermi level, averaged over about 0.1 eV, is 0.56 per eV per atom. Its spin polarisation is 100%, in favour of the minority spin. It is a half-metal: the majority spin has a gap of 3.05 eV, with the Fermi level 0.38 eV above the gap's lower edge."]}, "run_times": {"this_calculation": ["PBE single point, 4 runs (20 atoms): from 17 s (72 k-points, light settings) to 2.4 min (72 k-points, spin-polarised, light settings) on 4 vCPUs, summing to 5.5 min.", "PBE single point, 11 runs (spin-polarised): from 27 s (40 atoms, 32 k-points, light settings) to 18 min (40 atoms, 192 k-points) on 16 vCPUs, summing to 38 min.", "PBE relaxation (20 atoms, 150 k-points, spin-polarised, 7 steps): 5.2 min on 16 vCPUs (Intel Xeon).", "PBE single point with band energies, 2 runs (20 atoms, 384 k-points, spin-polarised): 94 s (bands at 21 k-points) and 1.8 min (bands at 251 k-points) on 16 vCPUs (AMD EPYC).", "Together these used 13 vCPU-hours."]}}